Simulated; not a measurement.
{"formula": "Ti2RhPd", "space_group": "I4/mmm", "property": "plasma frequency and Fermi velocity", "method": {"name": "r²SCAN", "program": "The DFT code and BoltzTraP2 26.3.1", "known_error": "In our tests on 28 metals, its plasma frequencies missed the measured ones by 13% in the median and were mostly too high, most of all in the magnets Fe and FeSn, at 1.7 and 2.6 times the measured."}, "notes": ["BoltzTraP2 interpolated the bands from 7176 irreducible k-points. The sums over the Fermi surface are at 300 K, without spin–orbit coupling. The plasma frequency is Drude's, unscreened. All electrons are taken to have one mean free path λ, which isn't calculated. Correlations that make electrons heavier are left out.", "These are the figures of the magnetic order that is given, and can change much with that order."], "caution": "The crystal's structure or ground state is in some doubt; see the notes after the results.", "structure": {"cell": {"a": 4.077, "c": 7.257}, "sites": [["Ti", "4d", 0, 0.5, 0.25], ["Rh", "2a", 0, 0, 0], ["Pd", "2b", 0, 0, 0.5]], "relaxed_in": "r²SCAN", "starting_structure": "a calculated one from the Alexandria database"}, "values": {"plasma_frequency_eV": 4.5, "rms_fermi_velocity_1e5_m_per_s": 3.55, "resistivity_times_mean_free_path_1e-16_ohm_m2": 10.2, "lowest_plasma_frequency_eV": 3.57, "highest_plasma_frequency_eV": 4.9, "resistivity_times_mean_free_path_along_best_axis_1e-16_ohm_m2": 8.81, "resistivity_times_mean_free_path_along_worst_axis_1e-16_ohm_m2": 15.1}, "ground_state": {"method": "r²SCAN", "program": "dft", "energy_above_hull_meV_per_atom": 43, "magnetic_order": "antiferromagnetic"}, "notes_on_the_results": {"notes": ["The plasma frequency is 4.90 eV in the ab plane and 3.57 along c, with a root mean square of 4.50. On their own k-mesh, these sums have 0.93 states per eV and atom at the Fermi level.", "The resistivity times λ is 8.81 × 10⁻¹⁶ Ω m² in the ab plane and 15.1 along c, with a harmonic mean of 10.2.", "The remaining notes are on the crystal's structure and ground state.", "The crystal's relaxation moved far from the starting structure.", "Only some starts reach its moments, and DFT often gives such a metal moments that the real one lacks, so this one's may not be real.", "Against the structure on which the magnetic orders were first compared, the lowest one's relaxation strains the crystal by up to 12.1%."]}, "run_times": {"this_property": ["r²SCAN single point with band energies, 27 runs (8 atoms, 1,728 k-points, spin-polarised): from 19 s (bands at 598 k-points) to 96 s (bands at 536 k-points) on 16 vCPUs, summing to 20 min.", "BoltzTraP2, band interpolation and Boltzmann transport, 5 runs (8 atoms, 20 bands): from 14 s (72 irreducible k-points) to 55 s (2,700 irreducible k-points) on 4 vCPUs (AMD EPYC), summing to 2.5 min.", "BoltzTraP2, band interpolation and Boltzmann transport (8 atoms, 20 bands, 7,176 irreducible k-points): 5.1 min on 32 vCPUs (AMD EPYC).", "Together these used 8.1 vCPU-hours."]}}